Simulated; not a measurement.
{"formula": "GaAlP2", "space_group": "P-4m2", "property": "surface energy and band edges", "of": {"face": "(1 1 2)", "termination": "GaAlP2, with GaAlP2 at 1.93 Å beneath it as cut"}, "method": {"name": "r²SCAN on a slab, with HSE06 for the band edges that are marked so", "program": "dft", "known_error": "In our tests on ten faces, ionisation energies were on average 0.4 eV off in HSE06 and 0.8 in r²SCAN, and up to 1.1 and 1.7 too low (MgO), and seven faces' affinities 0.3 and 0.4 eV off on average, and up to 0.9 and 1.2; the surface energy is untested."}, "notes": ["The band edges are the crystal's own, and leave out the face's states in the gap.", "The cut breaks 4.7 Al–P (2.37 Å) and 4.7 Ga–P (2.37 Å) bonds per nm², for the two new faces together.", "The slab is bare and stoichiometric. A learned potential (PET-OMat) chose its cut and starting positions, from which r²SCAN relaxed it, with its middle held. A reconstruction may have been missed.", "The remaining notes are on the crystal's structure and ground state.", "The gap in r²SCAN is typically 20 to 30% too narrow, by our tests."], "values": {"surface_energy_J_per_m2": 0.98, "ionisation_energy_eV": 5.74, "electron_affinity_eV": 3.86, "ionisation_energy_hse06_eV": 5.99, "electron_affinity_hse06_eV": 3.71, "gap_at_face_eV": 1.48, "empty_surface_states_below_conduction_bottom_eV": 0.4, "tensile_surface_stress_averaged_over_directions_N_per_m": 0.6, "outer_atoms_move_out_from_slab_middle_A": {"P": 0.18, "Ga": -0.43, "Al": -0.43}}, "structure": {"cell": {"a": 3.867, "c": 5.464}, "sites": [["Ga", "1a", 0, 0, 0], ["Al", "1c", 0.5, 0.5, 0.5], ["P", "2g", 0, 0.5, 0.2501]], "relaxed_in": "r²SCAN", "starting_structure": "a calculated one from the Materials Project", "slab": {"atoms": 40, "thickness_A": 19.3, "surface_cell": {"a": 5.47, "b": 7.73, "gamma": 90.0}}}, "ground_state": {"method": "r²SCAN", "program": "dft", "energy_above_hull_meV_per_atom": 4, "magnetic_order": "none"}, "run_times": {"this_property": ["The learned potential PET-OMat, first guess at the structure, which DFT may not use (4 atoms): 7 s on 4 vCPUs (AMD EPYC).", "The learned potential PET-OMat, screening and relaxations of candidate slabs, 3 runs (at most 128 atoms): from 25 s (1 face) to 3.3 min (12 faces) on 16 vCPUs (AMD EPYC), summing to 4.3 min.", "r²SCAN single point, 12 runs: from 5 s (4 atoms, 168 k-points) to 37 s (24 atoms, 24 k-points, cell with vacuum) on 4 vCPUs (AMD EPYC), summing to 3.3 min.", "r²SCAN single point (40 atoms, 12 k-points, cell with vacuum): 22 s on 16 vCPUs (AMD EPYC).", "r²SCAN relaxation in a fixed cell, 5 runs (cell with vacuum): from 7 s (24 atoms, 15 k-points, 5 steps) to 24 s (40 atoms, 9 k-points, 5 steps) on 16 vCPUs (AMD EPYC), summing to 60 s.", "r²SCAN relaxation in a fixed cell (24 atoms, 9 k-points, cell with vacuum, 5 steps): 21 s on 4 vCPUs (AMD EPYC).", "r²SCAN single point with band energies, 3 runs (cell with vacuum): from 18 s (32 atoms, 16 k-points, bands at 17 k-points) to 46 s (40 atoms, 12 k-points, bands at 22 k-points) on 16 vCPUs (AMD EPYC), summing to 91 s.", "r²SCAN single point with band energies (4 atoms, 108 k-points, bands at 1 k-point): 4 s on 4 vCPUs (AMD EPYC).", "HSE06 single point with band energies (4 atoms, 108 k-points, bands at 1 k-point): 9 s on 16 vCPUs (AMD EPYC).", "HSE06 single point, 3 runs (cell with vacuum): from 55 s (16 atoms, 12 k-points) to 4.2 min (28 atoms, 6 k-points) on 16 vCPUs (AMD EPYC), summing to 6.9 min.", "Together these used 4.0 vCPU-hours.", "These runs were for 3 cuts of its faces together."]}}